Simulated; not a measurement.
{"formula": "Ca2CoO4", "space_group": "P2_1/c", "property": "band gap", "method": {"name": "HSE06, without phonons or spin–orbit coupling", "program": "dft", "known_error": "In our tests on 44 magnetic insulators of 3d metals, HSE06 missed the measured gap, mostly an edge of absorption, by 0.7 eV on average, and was usually too wide."}, "notes": ["Whether the gap is direct is judged in the zone of the magnetic cell, which is twice as large as the crystal's primitive cell and folds its bands.", "Excitations within a partly filled d shell can absorb light far below this gap.", "The remaining notes are on the crystal's structure and ground state.", "r²SCAN+U can choose the wrong magnetic order, or give one to a crystal that really has none."], "caution": "The crystal's structure or ground state is in some doubt; see the notes after the results.", "values": {"band_gap_eV": 3.03, "gap_type": "indirect, but nearly direct", "least_direct_gap_eV": 3.05, "sizes_of_the_largest_moments_within_atomic_spheres_μB": {"Co": 3.04, "O": 0.41}}, "structure": {"cell": {"a": 5.667, "b": 6.899, "c": 10.365, "beta": 115.63}, "sites": [["Ca", "4e", 0.0041, -0.0021, 0.2992], ["Ca", "4e", 0.2835, 0.6467, 0.564], ["Co", "4e", 0.3597, 0.2185, 0.5832], ["O", "4e", 0.1344, 0.1547, 0.1351], ["O", "4e", 0.2603, 0.5246, 0.0522], ["O", "4e", 0.2932, 0.1562, 0.9187], ["O", "4e", 0.3026, 0.7403, 0.7928]], "relaxed_in": "r²SCAN+U (U = 2.3 eV on Co)", "starting_structure": "a guess, made by putting other elements into another crystal's structure, and relaxing or resizing it with learned potentials"}, "ground_state": {"method": "r²SCAN+U", "program": "dft", "energy_above_hull_meV_per_atom": 69, "band_gap_eV": 1.77, "magnetic_order": "antiferromagnetic"}, "notes_on_the_results": {"notes": ["The remaining notes are on the crystal's structure and ground state.", "Another structure of this formula, one built by analogy with a form of Ca₂MnO₄, in space group I4_1/acd, lies 19 meV per atom below the crystal.", "A non-collinear magnetic order, of which none was calculated, is likely to be lower."]}, "run_times": {"this_property": ["HSE06 single point with band energies (56 atoms, 12 k-points, bands at 10 k-points, spin-polarised): 69 s on 32 vCPUs (AMD EPYC)."]}}